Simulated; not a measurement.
{"formula": "Ce2CrIrP2O2", "space_group": "P-4m2", "property": "Bader charges", "method": {"name": "r²SCAN, with Bader's analysis of the density", "program": "our DFT code", "known_error": "In our tests on over 100 crystals, our DFT code's and VASP's mean charges of an element differed by 0.01 e in the median, and by about 0.3 e at most, in perchlorates, where our DFT code's match a calculation with all the electrons."}, "notes": ["A Bader charge is not an oxidation state: in a salt it's usually smaller, and in an alloy it also counts how the atoms share the space.", "Our own script averages the atoms' charges, and gives any maximum of the density on a bond between two like atoms of a non-metal or metalloid to those atoms.", "Electrons between the atoms, as in an electride, count as an atom's unless the density has a maximum there.", "The values leave out spin–orbit coupling.", "The remaining notes are on the crystal's structure and ground state.", "r²SCAN leaves the 4f electron of trivalent Ce at the Fermi level, which can make an insulator a metal. A partly filled 4f shell has several states in r²SCAN, and a calculation can end in one that is up to 0.1 eV per atom above the lowest.", "r²SCAN can give a metal moments that are too large, or that the real one lacks, and can choose the wrong order."], "structure": {"cell": {"a": 3.933, "c": 8.377}, "sites": [["Ce", "2g", 0, 0.5, 0.3511], ["Cr", "1a", 0, 0, 0], ["Ir", "1b", 0.5, 0.5, 0], ["P", "2g", 0, 0.5, 0.8431], ["O", "1c", 0.5, 0.5, 0.5], ["O", "1d", 0, 0, 0.5]], "relaxed_in": "r²SCAN", "starting_structure": "a calculated one from the Open Quantum Materials Database"}, "values": {"mean_charges_e": {"Ce": 2.02, "Cr": 0.94, "Ir": -0.73, "P": -0.84, "O": -1.29}, "mean_basin_volumes_Å3": {"Ce": 17.6, "Cr": 10.7, "Ir": 20.1, "P": 19.8, "O": 12.1}}, "ground_state": {"method": "r²SCAN", "program": "our DFT code", "energy_above_hull_meV_per_atom": 0, "magnetic_order": "ferromagnetic"}, "run_times": {"this_property": ["Our DFT code, r²SCAN single point with Bader charges (8 atoms, 648 k-points, spin-polarised): 5.8 min on 4 vCPUs (Intel Xeon)."]}}